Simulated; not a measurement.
{"formula": "In2UI4Cl2", "space_group": "C2/m", "property": "electric field gradients and quadrupole couplings", "method": {"name": "r²SCAN+rVV10", "program": "dft", "known_error": "In our tests on 74 crystals, none a known magnet or with a U, 83 quadrupole couplings lay typically 10% from the measured ones, but small ones can be far off, and in four salts with nearly degenerate d orbitals Fe's Mössbauer splittings were mostly 1.6 to 3 times too large."}, "notes": ["The gradients are for atoms at rest. Vzz is the tensor's principal value of largest size. A coupling is the size of eQVzz/h, for the isotope's tabulated quadrupole moment Q (Stone, IAEA, INDC(NDS)-0833, 2021).", "Spin–orbit coupling is left out, which can move the gradients at and beside In, U and I. In our tests it moved some heavy elements' by next to nothing, and Bi's in Bi₂Se₃ by over half.", "The gradients are those of the magnetic state, whose order, uneven filling of the orbitals or slight distortion can give a site a gradient or an asymmetry that the structure's symmetry forbids. Where it makes a site's atoms differ, the largest is given. An NQR line leaves out the hyperfine field of that order, which would split it.", "The remaining notes are on the crystal's structure and ground state.", "A partly filled 5f shell has several states in r²SCAN, and a calculation can end in one that is up to 0.1 eV per atom above the lowest, with another gap and another ranking of the magnetic orders.", "The ground state's moments on uranium are the spins alone, without the orbital moments that spin–orbit coupling brings. The real moments on uranium, and their order, may be quite different, or they may vanish.", "r²SCAN puts the filled 5f levels of uranium too high and the empty ones too low, so the real gap may be much wider than r²SCAN's, as it was by 1.5 to 2 eV in our tests of three dioxides.", "With spin–orbit coupling a gap in r²SCAN+rVV10 is usually too narrow, so it needn't be nearer the real one than the gap without.", "r²SCAN+rVV10 can choose the wrong magnetic order, or give one to a crystal that really has none."], "caution": "The crystal's structure or ground state is in some doubt; see the notes after the results.", "values": {"sites": {"In": {"Vzz_1e21_V_per_m2": 0.59, "asymmetry": 0.63, "isotope": "115In", "quadrupole_coupling_size_MHz": 11.0, "highest_NQR_line_MHz": 1.78}, "U": {"Vzz_1e21_V_per_m2": null}, "I": {"Vzz_1e21_V_per_m2": -9.36, "asymmetry": 0.17, "isotope": "127I", "quadrupole_coupling_size_MHz": 156, "highest_NQR_line_MHz": 46.5}, "Cl": {"Vzz_1e21_V_per_m2": 3.29, "asymmetry": 0.28, "Vzz_axis": "towards a neighbouring U", "isotope": "35Cl", "quadrupole_coupling_size_MHz": 6.5, "highest_NQR_line_MHz": 3.29}}}, "structure": {"cell": {"a": 12.997, "b": 8.243, "c": 6.379, "beta": 97.96}, "sites": [["In", "4i", 0.3181, 0, 0.7693], ["U", "2a", 0, 0, 0], ["I", "8j", 0.1129, 0.2594, 0.7814], ["Cl", "4i", 0.1499, 0, 0.3019]], "relaxed_in": "r²SCAN+rVV10", "starting_structure": "a calculated one from the Alexandria database"}, "ground_state": {"method": "r²SCAN+rVV10", "program": "dft", "energy_above_hull_meV_per_atom": 91, "magnetic_order": "ferromagnetic", "kind_of_order_is_decided_in_this_method": false}, "notes_on_the_results": {"notes": ["In 10²¹ V/m², Vzz comes out as −21.7 (asymmetry 0.30) at U. That isn't given as a value, since the f shell may be partly filled, and this calculation can't be relied on for which of its orbitals are filled.", "By Löwdin's projections, Cl's p orbital along the axis of Vzz holds 1.70 electrons, and the two across it 1.81 each on average. These counts move charge from anions to cations, so they compare only between sites with like neighbours, and to about 0.03 electron. In our tests an imbalance of under 0.2 electron followed the gradient poorly.", "The remaining notes are on the crystal's structure and ground state.", "The crystal's relaxation moved far from the starting structure.", "The magnetic order is undecided, since the lowest states are too close to rank with confidence.", "The gap depends on the order: in r²SCAN+rVV10 and on the same k-points, another state, with opposed spins and no net moment, has a gap that is 0.09 eV wider."]}, "run_times": {"this_property": ["r²SCAN+rVV10 single point with electric field gradients (9 atoms, 144 k-points, spin-polarised): 62 s on 16 vCPUs (Intel Xeon).", "r²SCAN+rVV10 single point (9 atoms, 144 k-points, spin-polarised): 1.8 min on 16 vCPUs (Intel Xeon).", "Together these used 45 vCPU-minutes."]}}